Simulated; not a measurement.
{"formula": "C7H5NdO7S", "space_group": "P-1", "property": "orbital make-up of the electronic states", "method": {"name": "r²SCAN+rVV10, with Löwdin's projections of the states", "program": "our DFT code", "known_error": "In our tests on 61 crystals, our DFT code and VASP agreed within 0.05 eV on a centre and 1 point on a share nine times in ten, but another choice of orbitals often changes a share by 10 to 60% of itself, and typically moves a centre by 0.1 eV, or by 0.3 for an early metal's d and 0.7 for a metal's p."}, "notes": ["Our DFT code projects the states on free atoms' orbitals, made orthogonal by Löwdin's method, and our own script averages over energy, so counts and shares are approximate.", "A shell's centre is the mean energy of the middle 80% of its filled states, over all its element's atoms, and its marks are the means around their 10% and 90% points. Its count includes its share of the bonds, so a formally empty shell has one too.", "Energies are from the valence-band top, and states are counted down to −12 eV. A shell may have gaps between its marks, so its centre is a mean and needn't be a level. Weight in a distant band can pull a mark far out, and the centre too.", "The shares of the highest filled and the lowest empty state are means over any states that are degenerate with them. Those within 0.3 eV can differ, since a flatter band nearby can outweigh that state.", "The rest of the states lies in shells that aren't named, such as most elements' outer s, or in no orbital, as between the atoms. Most metals' empty p shells aren't projected on, so their neighbours' counts and shares take in part of that weight.", "The d shell of Nd is wide enough to take in part of the neighbours' states, so its weight in the filled states can be too high.", "The remaining notes are on the crystal's structure and ground state.", "Nd is calculated as trivalent, with its 4f electrons held in the core, so their moment and levels are left out. Its PAW file is pslibrary's, regenerated with an added f projector that was set by agreement with VASP.", "The gap in r²SCAN+rVV10 is usually too narrow, but the 4f levels that are left out, above all Pr's and Tb's, can really lie inside a wide gap, and make the real one narrower still."], "caution": "Some of these results are doubtful; see the notes after them.", "structure": {"cell": {"a": 5.983, "b": 8.151, "c": 9.966, "alpha": 111.59, "beta": 95.44, "gamma": 93.06}, "sites": [["Nd", "2i", 0.2369, 0.3523, 0.0328], ["H", "2i", 0.33, 0.9323, 0.6093], ["H", "2i", 0.3387, 0.328, 0.4574], ["H", "2i", 0.3444, 0.8071, 0.3425], ["H", "2i", 0.3049, 0.7909, 0.9146], ["H", "2i", 0.4001, 0.9069, 0.073], ["C", "2i", 0.005, 0.1903, 0.4085], ["C", "2i", 0.0139, 0.6697, 0.2912], ["C", "2i", 0.1886, 0.8474, 0.5362], ["C", "2i", 0.1816, 0.3648, 0.6495], ["C", "2i", 0.188, 0.2986, 0.5002], ["C", "2i", 0.1973, 0.777, 0.3877], ["C", "2i", 0.3912, 0.455, 0.7441], ["O", "2i", 0.0202, 0.7677, 0.8399], ["O", "2i", 0.0267, 0.5998, 0.1487], ["O", "2i", 0.1401, 0.0558, 0.8416], ["O", "2i", 0.2625, 0.0542, 0.2092], ["O", "2i", 0.4375, 0.4205, 0.8596], ["O", "2i", 0.4373, 0.813, 0.986], ["O", "2i", 0.4725, 0.445, 0.2848], ["S", "2i", 0.0312, 0.0963, 0.2232]], "relaxed_in": "r²SCAN+rVV10", "starting_structure": "a measured one from the Crystallography Open Database"}, "values": {"filled_shells": {"Nd 5d": {"electrons_per_atom": 1.1, "centre_eV": -4.59, "lower_mark_eV": -8.1, "upper_mark_eV": -1.5}, "H 1s": {"electrons_per_atom": 0.6, "centre_eV": -6.34, "lower_mark_eV": -9.9, "upper_mark_eV": -3.6}, "C 2p": {"electrons_per_atom": 2.6, "centre_eV": -4.99, "lower_mark_eV": -10.0, "upper_mark_eV": -0.8}, "O 2p": {"electrons_per_atom": 4.8, "centre_eV": -3.95, "lower_mark_eV": -7.7, "upper_mark_eV": -1.5}, "S 3p": {"electrons_per_atom": 1.4, "centre_eV": -7.4, "lower_mark_eV": -10.1, "upper_mark_eV": -4.8}}, "shares_within_0.3_eV_of_the_valence_band_top_percent": {"C 2p": 67, "O 2p": 29, "Nd 5d": 2, "the rest": 2}, "shares_within_0.3_eV_of_the_conduction_band_bottom_percent": {"C 2p": 74, "O 2p": 17, "Nd 5d": 4, "the rest": 5}, "shares_of_the_highest_filled_state_percent": {"C 2p": 69, "O 2p": 28, "Nd 5d": 1, "the rest": 2}, "shares_of_the_lowest_empty_state_percent": {"C 2p": 73, "O 2p": 16, "Nd 5d": 5, "the rest": 5}}, "ground_state": {"method": "r²SCAN+rVV10", "program": "our DFT code", "energy_above_hull_meV_per_atom": 161, "magnetic_order_without_4f_moments": "none"}, "notes_on_the_results": {"notes": ["What a shell has below the lowest energy that is counted, as in the 2s bands of N, O and F, is left out, so its count can be short. That limit may run through a band here, so the marks and centres of S 3p may depend on it."]}, "run_times": {"this_property": ["Our DFT code, r²SCAN+rVV10 single point with density of states (42 atoms, 60 k-points, 480-point k-mesh for the density of states): 1.8 min on 16 vCPUs (AMD EPYC)."]}}